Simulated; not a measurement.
{"formula": "NaTlFe2Cl8", "space_group": "C2/m", "property": "magnetic ground state among collinear orders", "method": {"name": "r²SCAN+U+rVV10 (U = 2.5 eV on Fe)", "program": "dft", "known_error": "On oxides and halides with a U in our tests, it told rightly whether a magnet has a net moment or is an antiferromagnet in 158 of 184, missed measured ordered moments by 0.3 μB on average, and gave an order to 10 of 11 that really have none. Its competing phases and elements may have used any of our builds. Put on one zero, their energies agreed within 0.13 meV per atom in nine of ten, but about one magnetic run in fifty ended in another state."}, "notes": ["The moments are spins alone, and a site's is that within a sphere whose radius is about 0.4 of its atom's shortest bond.", "A label such as Cl1 counts that element's sites, in the structure's order.", "The values with spin–orbit coupling rest on a further run, with no atom moved and the spins started along c. All the others leave it out.", "In our tests on five chlorides and bromides, the gap in r²SCAN with a U was up to 1.5 eV too narrow."], "caution": "Some of these results are doubtful; see the notes after them.", "values": {"magnetic_order": "antiferromagnetic", "kind_of_order_is_decided_in_this_method": true, "net_moment_μB_per_formula_unit": 0.0, "site_moments_μB": {"Fe": [3.9, -3.9], "Cl1": [0.15, -0.15], "Cl2": [0.15, -0.15], "Cl3": [0.13, -0.13]}, "with_spin_orbit": {"sizes_of_spin_moments_μB": {"Fe": 3.89, "Cl": 0.14}}, "without_it_on_the_same_k_points": {"sizes_of_spin_moments_μB": {"Fe": 3.9, "Cl": 0.14}}, "list_of_orders": [{"order": "the ground state's order (spins opposed in all of the Fe–Fe pairs at 4.86 Å, none at 5.20 Å and half at 6.10 Å)", "energy_meV_per_magnetic_atom": -2.5}, {"order": "spins opposed in none of the Fe–Fe pairs at 4.86 Å, none at 5.20 Å and half at 6.10 Å", "energy_meV_per_magnetic_atom": -2.0}, {"order": "spins opposed in all of the Fe–Fe pairs at 4.86 Å, all at 5.20 Å and half at 6.10 Å", "energy_meV_per_magnetic_atom": -1.8}, {"order": "spins opposed in all of the Fe–Fe pairs at 4.86 Å, all at 5.20 Å and all at 6.10 Å", "energy_meV_per_magnetic_atom": -1.6}, {"order": "parallel spins", "energy_meV_per_magnetic_atom": 0}]}, "structure": {"cell": {"a": 10.137, "b": 7.298, "c": 9.294, "beta": 97.72}, "sites": [["Na", "2a", 0, 0, 0], ["Tl", "2c", 0, 0, 0.5], ["Fe", "4i", 0.4045, 0, 0.226], ["Cl", "4i", 0.2703, 0, 0.0202], ["Cl", "4i", 0.3132, 0, 0.4279], ["Cl", "8j", -0.033, 0.2525, 0.7727]], "relaxed_in": "r²SCAN+U+rVV10 (U = 2.5 eV on Fe)", "starting_structure": "a calculated one from the Alexandria database"}, "ground_state": {"method": "r²SCAN+U+rVV10", "program": "dft", "energy_above_hull_meV_per_atom": 25}, "notes_on_the_results": {"notes": ["By their coarse meshes of k-points, the list's energies can be several meV off.", "Spins are opposed in all of the Fe–Fe pairs at 4.86 Å and in none at 5.20 Å. The spins form (1 1 −1) layers 1.8 to 3.3 Å apart, two up and two down.", "This is the lowest state found from 18 collinear starts. The list's distances and energies, per Fe, are from rougher runs with fewer k-points, on the structure relaxed from parallel spins. With the full k-points, and relaxed only where that promised a gain, this state lies 2.5 meV per Fe below parallel spins. Relaxing this order promised next to no gain, so its structure is the one to which the parallel start relaxed. The list leaves out further states, from −1.3 up."]}}